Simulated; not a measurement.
{"series": "A free film of anatase (I4₁/amd) TiO2 with (101) faces, at its crystal's own lattice, bare", "what_changes": "the thickness", "about": "These values are gathered from the members' own records, and the series may have further members that aren't given here. A pair of members is compared in the methods that have both. The methods disagree on it if two put it in opposite orders, each by more than any stated margin, and it's otherwise too close to tell if one is within that margin. Signs are counted likewise. A percentage is null where the mean size is within the margin. Agreement between methods doesn't show that they're right.", "quantities": [{"quantity": "the mean surface energy of its two faces, in J/m²", "methods_and_checks": ["Single points, in VASP unless another code is named, on r²SCAN+rVV10 structures that the learned potential PET-MAD searched, at 0 K with static nuclei. One-shot HSE06 is HSE06's energy and levels on r²SCAN+rVV10's orbitals, without self-consistency. r²SCAN+rVV10's bare surface energies, as means over Wulff shapes, against 17 measured on oxides, nearly all by calorimetry on powders: 28% off on average (our mark is 25%), and 7 are too large in size; the changes between them are 79% off (mark 50%), and 37 of 49 go the right way. This missed our marks. The measurements disagree too: monoclinic ZrO2 has 3.45 J/m² by its heat of solution (Radha et al., 2009), and 1.93 by that of adsorbing water (Drazin and Castro, 2015). r²SCAN+rVV10's shifts of the outer atoms, against 18 from diffraction on TiO2, Al2O3, MgO and ZnO: 64% off on average (our mark is 40%), and 12 are too large in size; 16 of 18 have the right sign. This missed our marks. A search with twice the effort, from another seed, found a lower form, by over 0.02 J/m², in 0 of 40 bare films that keep their phase. The largest gain was 0.00 J/m², or 0% of their mean surface energy. The records give the forms so found, but a film with no such start may have missed as much."], "members": [{"member": "2 layers", "r²SCAN+rVV10": 0.773, "r²SCAN": 0.602, "PBEsol": 0.519, "LDA": 0.709, "one-shot HSE06": 0.504, "HSE06": 0.515}, {"member": "3 layers", "r²SCAN+rVV10": 0.823, "r²SCAN": 0.647, "PBEsol": 0.565, "LDA": 0.761, "one-shot HSE06": 0.555, "HSE06": 0.566, "PBEsol in Quantum ESPRESSO": 0.587}, {"member": "4 layers", "r²SCAN+rVV10": 0.844, "r²SCAN": 0.667, "PBEsol": 0.584, "LDA": 0.782, "one-shot HSE06": 0.575, "HSE06": 0.587}, {"member": "5 layers", "r²SCAN+rVV10": 0.854, "r²SCAN": 0.676, "PBEsol": 0.594, "LDA": 0.792, "one-shot HSE06": 0.585, "HSE06": 0.597}, {"member": "6 layers", "r²SCAN+rVV10": 0.859, "r²SCAN": 0.68, "PBEsol": 0.599, "LDA": 0.798, "one-shot HSE06": 0.591, "HSE06": 0.602, "PBEsol in Quantum ESPRESSO": 0.622}], "agreement": {"margin": 0.02, "all methods": {"on_each_member's_sign": {"agree": 5, "disagree": 0}, "on_each_pair's_order": {"agree": 6, "disagree": 0, "too_close_to_tell": 4}}, "r²SCAN against r²SCAN+rVV10": {"on_each_member's_sign": {"agree": 5, "disagree": 0}, "on_each_pair's_order": {"agree": 6, "disagree": 0, "too_close_to_tell": 4}, "mean_difference": -0.176, "mean_absolute_difference_as_percent_of_the_mean_size": 21.2, "mean_absolute_difference_in_changes_between_members_as_percent_of_their_mean_size": 8.9}, "PBEsol against r²SCAN+rVV10": {"on_each_member's_sign": {"agree": 5, "disagree": 0}, "on_each_pair's_order": {"agree": 6, "disagree": 0, "too_close_to_tell": 4}, "mean_difference": -0.258, "mean_absolute_difference_as_percent_of_the_mean_size": 31.1, "mean_absolute_difference_in_changes_between_members_as_percent_of_their_mean_size": 6.9}, "LDA against r²SCAN+rVV10": {"on_each_member's_sign": {"agree": 5, "disagree": 0}, "on_each_pair's_order": {"agree": 7, "disagree": 0, "too_close_to_tell": 3}, "mean_difference": -0.0622, "mean_absolute_difference_as_percent_of_the_mean_size": 7.5, "mean_absolute_difference_in_changes_between_members_as_percent_of_their_mean_size": 3.0}, "one-shot HSE06 against r²SCAN+rVV10": {"on_each_member's_sign": {"agree": 5, "disagree": 0}, "on_each_pair's_order": {"agree": 6, "disagree": 0, "too_close_to_tell": 4}, "mean_difference": -0.269, "mean_absolute_difference_as_percent_of_the_mean_size": 32.3, "mean_absolute_difference_in_changes_between_members_as_percent_of_their_mean_size": 1.5}, "HSE06 against r²SCAN+rVV10": {"on_each_member's_sign": {"agree": 5, "disagree": 0}, "on_each_pair's_order": {"agree": 7, "disagree": 0, "too_close_to_tell": 3}, "mean_difference": -0.257, "mean_absolute_difference_as_percent_of_the_mean_size": 31.0, "mean_absolute_difference_in_changes_between_members_as_percent_of_their_mean_size": 1.0}, "PBEsol in Quantum ESPRESSO against r²SCAN+rVV10": {"on_each_member's_sign": {"agree": 2, "disagree": 0}, "on_each_pair's_order": {"agree": 1, "disagree": 0}, "mean_difference": -0.236, "mean_absolute_difference_as_percent_of_the_mean_size": 28.1, "mean_absolute_difference_in_changes_between_members_as_percent_of_their_mean_size": 2.8}}}, {"quantity": "the film's energy over the compound's usual crystal, in meV per cation", "methods_and_checks": ["Single points, in VASP unless another code is named, on r²SCAN+rVV10 structures that the learned potential PET-MAD searched, at 0 K with static nuclei. One-shot HSE06 is HSE06's energy and levels on r²SCAN+rVV10's orbitals, without self-consistency. r²SCAN+rVV10's bare surface energies, as means over Wulff shapes, against 17 measured on oxides, nearly all by calorimetry on powders: 28% off on average (our mark is 25%), and 7 are too large in size; the changes between them are 79% off (mark 50%), and 37 of 49 go the right way. This missed our marks. The measurements disagree too: monoclinic ZrO2 has 3.45 J/m² by its heat of solution (Radha et al., 2009), and 1.93 by that of adsorbing water (Drazin and Castro, 2015). r²SCAN+rVV10's shifts of the outer atoms, against 18 from diffraction on TiO2, Al2O3, MgO and ZnO: 64% off on average (our mark is 40%), and 12 are too large in size; 16 of 18 have the right sign. This missed our marks. A search with twice the effort, from another seed, found a lower form, by over 0.02 J/m², in 0 of 40 bare films that keep their phase. The largest gain was 0.00 J/m², or 0% of their mean surface energy. The records give the forms so found, but a film with no such start may have missed as much."], "members": [{"member": "2 layers", "r²SCAN+rVV10": 462.1, "r²SCAN": 320.7, "PBEsol": 250.2, "LDA": 392.0, "one-shot HSE06": 213.6, "HSE06": 219.0}, {"member": "3 layers", "r²SCAN+rVV10": 327.0, "r²SCAN": 218.0, "PBEsol": 164.1, "LDA": 270.5, "one-shot HSE06": 132.7, "HSE06": 136.2}, {"member": "4 layers", "r²SCAN+rVV10": 250.4, "r²SCAN": 158.7, "PBEsol": 113.0, "LDA": 200.2, "one-shot HSE06": 83.2, "HSE06": 85.6}, {"member": "5 layers", "r²SCAN+rVV10": 201.9, "r²SCAN": 120.7, "PBEsol": 80.0, "LDA": 155.5, "one-shot HSE06": 50.7, "HSE06": 52.5}, {"member": "6 layers", "r²SCAN+rVV10": 168.5, "r²SCAN": 94.4, "PBEsol": 57.0, "LDA": 124.7, "one-shot HSE06": 28.4, "HSE06": 29.5}], "agreement": {"margin": 3.0, "all methods": {"on_each_member's_sign": {"agree": 5, "disagree": 0}, "on_each_pair's_order": {"agree": 10, "disagree": 0}}, "r²SCAN against r²SCAN+rVV10": {"on_each_member's_sign": {"agree": 5, "disagree": 0}, "on_each_pair's_order": {"agree": 10, "disagree": 0}, "mean_difference": -99.5, "mean_absolute_difference_as_percent_of_the_mean_size": 35.3, "mean_absolute_difference_in_changes_between_members_as_percent_of_their_mean_size": 22.8}, "PBEsol against r²SCAN+rVV10": {"on_each_member's_sign": {"agree": 5, "disagree": 0}, "on_each_pair's_order": {"agree": 10, "disagree": 0}, "mean_difference": -149.0, "mean_absolute_difference_as_percent_of_the_mean_size": 52.9, "mean_absolute_difference_in_changes_between_members_as_percent_of_their_mean_size": 33.9}, "LDA against r²SCAN+rVV10": {"on_each_member's_sign": {"agree": 5, "disagree": 0}, "on_each_pair's_order": {"agree": 10, "disagree": 0}, "mean_difference": -53.4, "mean_absolute_difference_as_percent_of_the_mean_size": 18.9, "mean_absolute_difference_in_changes_between_members_as_percent_of_their_mean_size": 8.8}, "one-shot HSE06 against r²SCAN+rVV10": {"on_each_member's_sign": {"agree": 5, "disagree": 0}, "on_each_pair's_order": {"agree": 10, "disagree": 0}, "mean_difference": -180.0, "mean_absolute_difference_as_percent_of_the_mean_size": 63.9, "mean_absolute_difference_in_changes_between_members_as_percent_of_their_mean_size": 36.5}, "HSE06 against r²SCAN+rVV10": {"on_each_member's_sign": {"agree": 5, "disagree": 0}, "on_each_pair's_order": {"agree": 10, "disagree": 0}, "mean_difference": -177.0, "mean_absolute_difference_as_percent_of_the_mean_size": 62.9, "mean_absolute_difference_in_changes_between_members_as_percent_of_their_mean_size": 35.0}}}, {"quantity": "the film's gap, in eV", "methods_and_checks": ["Single points, in VASP unless another code is named, on r²SCAN+rVV10 structures that the learned potential PET-MAD searched, at 0 K with static nuclei. One-shot HSE06 is HSE06's energy and levels on r²SCAN+rVV10's orbitals, without self-consistency. The crystals' ionisation energies in HSE06, one-shot or self-consistent, against 9 from photoemission on oxides and GaN: 7% off on average (our mark is 10%), and 3 are too large in size; the changes between them are 71% off (mark 50%), and 24 of 27 go the right way. This missed our marks. A search with twice the effort, from another seed, found a lower form, by over 0.02 J/m², in 0 of 40 bare films that keep their phase. The largest gain was 0.00 J/m², or 0% of their mean surface energy. The records give the forms so found, but a film with no such start may have missed as much. One-shot gaps are wider than self-consistent ones by 10% in TiO2, 32% in CeO2, and within 5% of them in our other compounds that had both."], "members": [{"member": "2 layers", "r²SCAN+rVV10": 3.27, "one-shot HSE06": 4.83, "HSE06": 4.45}, {"member": "3 layers", "r²SCAN+rVV10": 2.91, "one-shot HSE06": 4.45, "HSE06": 4.06}, {"member": "4 layers", "r²SCAN+rVV10": 2.74, "one-shot HSE06": 4.26, "HSE06": 3.88}, {"member": "5 layers", "r²SCAN+rVV10": 2.65, "one-shot HSE06": 4.16, "HSE06": 3.78}, {"member": "6 layers", "r²SCAN+rVV10": 2.6, "one-shot HSE06": 4.11, "HSE06": 3.72}], "agreement": {"margin": 0.05, "all methods": {"on_each_member's_sign": {"agree": 5, "disagree": 0}, "on_each_pair's_order": {"agree": 9, "disagree": 0, "too_close_to_tell": 1}}, "one-shot HSE06 against r²SCAN+rVV10": {"on_each_member's_sign": {"agree": 5, "disagree": 0}, "on_each_pair's_order": {"agree": 9, "disagree": 0, "too_close_to_tell": 1}, "mean_difference": 1.53, "mean_absolute_difference_as_percent_of_the_mean_size": 53.9, "mean_absolute_difference_in_changes_between_members_as_percent_of_their_mean_size": 8.1}, "HSE06 against r²SCAN+rVV10": {"on_each_member's_sign": {"agree": 5, "disagree": 0}, "on_each_pair's_order": {"agree": 9, "disagree": 0, "too_close_to_tell": 1}, "mean_difference": 1.14, "mean_absolute_difference_as_percent_of_the_mean_size": 40.4, "mean_absolute_difference_in_changes_between_members_as_percent_of_their_mean_size": 8.7}}}, {"quantity": "the crystal's ionisation energy through the film's faces, as their mean, in eV", "methods_and_checks": ["Single points, in VASP unless another code is named, on r²SCAN+rVV10 structures that the learned potential PET-MAD searched, at 0 K with static nuclei. One-shot HSE06 is HSE06's energy and levels on r²SCAN+rVV10's orbitals, without self-consistency. The crystals' ionisation energies in HSE06, one-shot or self-consistent, against 9 from photoemission on oxides and GaN: 7% off on average (our mark is 10%), and 3 are too large in size; the changes between them are 71% off (mark 50%), and 24 of 27 go the right way. This missed our marks. A search with twice the effort, from another seed, found a lower form, by over 0.02 J/m², in 0 of 40 bare films that keep their phase. The largest gain was 0.00 J/m², or 0% of their mean surface energy. The records give the forms so found, but a film with no such start may have missed as much. One-shot gaps are wider than self-consistent ones by 10% in TiO2, 32% in CeO2, and within 5% of them in our other compounds that had both."], "members": [{"member": "2 layers", "r²SCAN+rVV10": 7.53, "one-shot HSE06": 8.22, "HSE06": 8.24}, {"member": "3 layers", "r²SCAN+rVV10": 7.76, "one-shot HSE06": 8.45, "HSE06": 8.5}, {"member": "4 layers", "r²SCAN+rVV10": 7.74, "one-shot HSE06": 8.44, "HSE06": 8.48}, {"member": "5 layers", "r²SCAN+rVV10": 7.73, "one-shot HSE06": 8.44, "HSE06": 8.47}, {"member": "6 layers", "r²SCAN+rVV10": 7.74, "one-shot HSE06": 8.43, "HSE06": 8.47}], "agreement": {"margin": 0.05, "all methods": {"on_each_member's_sign": {"agree": 5, "disagree": 0}, "on_each_pair's_order": {"agree": 4, "disagree": 0, "too_close_to_tell": 6}}, "one-shot HSE06 against r²SCAN+rVV10": {"on_each_member's_sign": {"agree": 5, "disagree": 0}, "on_each_pair's_order": {"agree": 4, "disagree": 0, "too_close_to_tell": 6}, "mean_difference": 0.696, "mean_absolute_difference_as_percent_of_the_mean_size": 9.0, "mean_absolute_difference_in_changes_between_members_as_percent_of_their_mean_size": 10.6}, "HSE06 against r²SCAN+rVV10": {"on_each_member's_sign": {"agree": 5, "disagree": 0}, "on_each_pair's_order": {"agree": 4, "disagree": 0, "too_close_to_tell": 6}, "mean_difference": 0.732, "mean_absolute_difference_as_percent_of_the_mean_size": 9.5, "mean_absolute_difference_in_changes_between_members_as_percent_of_their_mean_size": 14.9}}}, {"quantity": "the mean surface stress, in N/m", "methods_and_checks": ["Single points, in VASP unless another code is named, on r²SCAN+rVV10 structures that the learned potential PET-MAD searched, at 0 K with static nuclei. One-shot HSE06 is HSE06's energy and levels on r²SCAN+rVV10's orbitals, without self-consistency. It hasn't been checked against measurements. A search with twice the effort, from another seed, found a lower form, by over 0.02 J/m², in 0 of 40 bare films that keep their phase. The largest gain was 0.00 J/m², or 0% of their mean surface energy. The records give the forms so found, but a film with no such start may have missed as much."], "members": [{"member": "2 layers", "r²SCAN+rVV10": 0.97}, {"member": "3 layers", "r²SCAN+rVV10": 1.26}, {"member": "4 layers", "r²SCAN+rVV10": 1.32}, {"member": "5 layers", "r²SCAN+rVV10": 1.37}, {"member": "6 layers", "r²SCAN+rVV10": 1.4}]}]}